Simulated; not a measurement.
{"formula": "BaTe", "space_group": "Fm-3m", "property": "relaxed structure and ground state", "method": {"name": "LDA", "program": "dft", "in_general": "The crystal is relaxed with density functional theory in a plane-wave PAW code, using LDA, the local density approximation, with spin. DFT starts from a learned potential's guess (PET-MAD or PET-OMat) where that lies near the starting structure, and from the starting structure too where the guess goes far. A few collinear magnetic orders are tried wherever a moment survives, and the relaxation keeps the starting symmetry unless such an order lowers it. All this is at 0 K, for perfectly ordered crystals, without zero-point energy, spin–orbit coupling, a Hubbard U or long-range dispersion forces.", "caveats": ["Spin–orbit coupling, which is left out, may narrow this gap. In our tests on 257 tellurides, pooled over methods from PBE and r²SCAN to hybrids and G₀W₀, it took 0.2 eV off the gap in the median, and up to 0.6.", "Its PAW files were made for PBE, and in tests two programs' LDA formation energies typically differed by 0.01 eV per atom, and by 0.02 in oxides."]}, "values": {"volume_Å3_per_atom": 40.46, "density_g_per_cm3": 5.44, "formation_energy_eV_per_atom": -1.814, "band_gap_eV": 1.36, "least_direct_gap_eV": 1.71, "magnetic_order": "none"}, "structure": {"cell": {"a": 6.866}, "sites": [["Ba", "4a", 0, 0, 0], ["Te", "4b", 0.5, 0.5, 0.5]], "relaxed_in": "LDA", "starting_structure": "a measured one from the Crystallography Open Database", "before_relaxation": {"space_group": "Fm-3m", "cell": {"a": 6.986}, "sites": [["Ba", "4a", 0, 0, 0], ["Te", "4b", 0.5, 0.5, 0.5]]}}, "measured": ["Measured at an unlisted temperature: a = 6.986 Å (Wyckoff, Crystal Structures, volume 1, 1963; COD 9008602). The relaxed volume is 5.1% smaller."], "notes_on_the_results": {"notes": ["Relaxed BaTe: space group Fm-3m, 2 atoms in the primitive cell, 40.46 Å³ per atom, 5.44 g/cm³", "Neighbours: Ba has 6 Te at 3.43 Å [BaTe₆ octahedron]. Te has 6 Ba at 3.43 Å.", "Formation energy: −1.814 eV per atom, from bcc Ba (space group Im-3m) and trigonal Te (space group P3_121).", "Magnetism: no moments survive from a start with parallel spins.", "Band gap (LDA): 1.36 eV, indirect, from Γ to X. The least direct gap is 1.71 eV, at X. Spin–orbit coupling, which is left out, may narrow this gap. In our tests on 257 tellurides, pooled over methods from PBE and r²SCAN to hybrids and G₀W₀, it took 0.2 eV off the gap in the median, and up to 0.6."]}, "run_times": {"this_calculation": ["LDA single point (2 atoms, 5×5×5 k-mesh, spin-polarised): 1 s on 4 vCPUs (AMD EPYC).", "LDA relaxation, 2 runs (2 atoms): 2 s (5×5×5 k-mesh, 6 steps) and 2 s (8×8×8 k-mesh, 3 steps) on 4 vCPUs (AMD EPYC).", "LDA single point with band energies, 3 runs (2 atoms, 5×5×5 k-mesh): from 1 s (bands at 47 k-points) to 1 s (bands at 6 k-points) on 4 vCPUs (AMD EPYC), summing to 3 s.", "Together these used 32 vCPU-seconds."]}}